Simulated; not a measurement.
{"formula": "MoO3", "space_group": "Pc", "property": "spin–orbit splittings at the band edges", "method": {"name": "r²SCAN with spin–orbit coupling", "program": "dft", "known_error": "In our tests on 11 semiconductors with no atom heavier than tellurium, r²SCAN's split-off energies were typically 5% under the measured ones (in Carrier and Wei, arXiv:cond-mat/0403409), while its gaps are usually too narrow, and its spin splittings have had only one test against measurement (Sakano et al., arXiv:1205.3005)."}, "notes": ["The bands, and so the gap, were made self-consistent with spin–orbit coupling, with no atom moved.", "Coordinates of k are in the reciprocal axes of the conventional cell.", "The remaining notes are on the crystal's structure and ground state.", "The gap in r²SCAN is typically 20 to 30% too narrow, by our tests."], "caution": "The crystal's structure or ground state is in some doubt; see the notes after the results.", "structure": {"cell": {"a": 5.341, "b": 5.375, "c": 9.215, "beta": 124.83}, "sites": [["Mo", "2a", 0, 0.2418, 0], ["Mo", "2a", 0.4997, 0.2448, 0.4857], ["O", "2a", 0.2611, 0.4668, 0.4858], ["O", "2a", 0.3242, 0.0316, 0.9849], ["O", "2a", 0.3841, 0.2579, 0.264], ["O", "2a", 0.7641, 0.2426, 0.7688], ["O", "2a", 0.8202, 0.4669, 0.0487], ["O", "2a", 0.8862, 0.0355, 0.5488]], "relaxed_in": "r²SCAN", "starting_structure": "a calculated one from the Materials Project"}, "values": {"r²SCAN_gap_without_the_coupling_eV": 2.6, "r²SCAN_gap_with_the_coupling_eV": 2.55, "valence_top_at": "Γ", "conduction_bottom_at": "near k = (0.29, 0, −0.63)", "valence_spin_splitting_meV": 0, "valence_spin_splitting_coefficient_α_eV_Å": "under 0.05", "conduction_spin_splitting_meV": 140}, "measured": ["Measured on MoO3 (Pnma): band gap 2.8 eV (powder, diffuse reflectance).", "Measured on MoO3 (orthorhombic layered, Pnma): band gap 3.0 eV.", "Measured on MoO3 (orthorhombic alpha-MoO3, Pnma): band gap 3.2 eV."], "ground_state": {"method": "r²SCAN", "program": "dft", "energy_above_hull_meV_per_atom": 15, "magnetic_order": "none"}, "notes_on_the_results": {"notes": ["Without the coupling, neither edge is a threefold level that lies clear of the other bands, so no split-off energy is given.", "Spins at the valence edge: the band's two branches lie within 1 meV of each other. Near Γ they have no splitting that is linear in k, or one with a coefficient under 0.05 eV Å.", "Spins at the conduction edge: the band's two branches lie 141 meV apart, with their spins along [0 1 0]. The edge is a valley away from the k-points at which time reversal makes them meet, so it has no linear coefficient. Of such points the band comes nearest to the edge at the zone-boundary point k = (0, 0, 0.5), 109 meV higher, near which its branches part by 2αk, with α of 1.18 eV Å roughly along [2 0 3] and next to nothing across it.", "The remaining notes are on the crystal's structure and ground state.", "The crystal's relaxation began in space group P1 with 16 atoms in the primitive cell, and ended within 0.03 Å of the higher symmetry of space group Pc.", "The crystal lies 15 meV per atom above another structure of this formula, one from the Materials Project in space group P2_1/c."]}, "run_times": {"this_property": ["r²SCAN+SOC single point with band energies (16 atoms, 48 k-points, with a search for the band edges over many further k-points): 35 s on 16 vCPUs (AMD EPYC)."]}}